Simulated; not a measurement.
{"formula": "ScZrZn2", "space_group": "P4/mmm", "property": "orbital make-up of the electronic states", "method": {"name": "r²SCAN, with Löwdin's projections of the states", "program": "our DFT code", "known_error": "In our tests on 61 crystals, our DFT code and VASP agreed within 0.05 eV on a centre and 1 point on a share nine times in ten, but another choice of orbitals often changes a share by 10 to 60% of itself, and typically moves a centre by 0.1 eV, or by 0.3 for an early metal's d and 0.7 for a metal's p."}, "notes": ["Our DFT code projects the states on free atoms' orbitals, made orthogonal by Löwdin's method, and our own script averages over energy, so counts and shares are approximate.", "A shell's centre is the mean energy of the middle 80% of its filled states, over all its element's atoms, and its marks are the means around their 10% and 90% points. Its count includes its share of the bonds, so a formally empty shell has one too.", "In our tests against measurement (in arXiv:1505.05245 and arXiv:2007.11150), r²SCAN put the d states of Zn and Cd 1.6 to 3.2 eV too high.", "Energies are from the Fermi level, and states are counted down to −17 eV. A shell may have gaps between its marks, so its centre is a mean and needn't be a level. Weight in a distant band can pull a mark far out, and the centre too.", "Densities of states are of both spins, and are converged to about 5%, except beside narrow peaks and in dips. Those at the Fermi level are averaged over about 0.1 eV, so beside a steep edge they take in its tail.", "The rest of the states lies in shells that aren't named, such as most elements' outer s, or in no orbital, as between the atoms. Most metals' empty p shells aren't projected on, so their neighbours' counts and shares take in part of that weight.", "The d shell of Sc is wide enough to take in part of the neighbours' states, so its weight in the filled states and at the Fermi level can be too high."], "caution": "The crystal's structure or ground state is in some doubt; see the notes after the results.", "structure": {"cell": {"a": 3.295, "c": 6.776}, "sites": [["Sc", "1a", 0, 0, 0], ["Zr", "1b", 0, 0, 0.5], ["Zn", "2h", 0.5, 0.5, 0.243]], "relaxed_in": "r²SCAN", "starting_structure": "a calculated one from the Alexandria database"}, "values": {"filled_shells": {"Sc 3d": {"electrons_per_atom": 2.1, "centre_eV": -1.56, "lower_mark_eV": -4.8, "upper_mark_eV": -0.2}, "Zr 4d": {"electrons_per_atom": 3.5, "centre_eV": -1.53, "lower_mark_eV": -4.7, "upper_mark_eV": -0.2}, "Zn 3d": {"electrons_per_atom": 9.9, "centre_eV": -7.16, "lower_mark_eV": -7.3, "upper_mark_eV": -7.0}}, "states_at_the_fermi_level_per_eV_per_atom": 0.61, "mean_states_per_eV_per_atom_in_ranges_from_the_fermi_level": {"−1.5 to 0 eV": 0.76, "−0.3 to 0 eV": 0.84, "0 to 0.3 eV": 0.54, "0 to 1.5 eV": 0.66}, "shares_at_the_fermi_level_percent": {"Zr 4d": 45, "Sc 3d": 36, "Zn 3d": 1, "the rest": 17}, "states_at_the_fermi_level_per_eV_per_atom_of_its_element": {"Sc 3d": 0.9, "Zr 4d": 1.12, "Zn 3d": 0.018}}, "ground_state": {"method": "r²SCAN", "program": "our DFT code", "energy_above_hull_meV_per_atom": 7, "magnetic_order": "ferromagnetic", "kind_of_order_is_decided_in_this_method": false}, "notes_on_the_results": {"notes": ["Within 1.5 eV of the Fermi level the density of states, per eV and atom and averaged over about 0.1 eV, is highest (1.09) at −0.35 eV. It stays above half of that from −2.03 to +0.13 eV, which reaches beyond those 1.5 eV. Within 1.5 eV of the Fermi level it is lowest (0.25) at +0.55 eV.", "The remaining notes are on the crystal's structure and ground state.", "The magnetic order is undecided, since the lowest states are too close to rank with confidence. DFT often gives a metal weak moments that the real one lacks, so this one's may not be real."]}, "run_times": {"this_property": ["Our DFT code, r²SCAN single point with density of states (4 atoms, 726 k-points, 4,000-point k-mesh for the density of states, spin-polarised): 65 s on 4 vCPUs (AMD EPYC)."]}}